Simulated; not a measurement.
{"formula": "Sr2(OH)2ICl", "space_group": "P3m1", "property": "relaxed structure and formation energy", "method": {"name": "r²SCAN", "program": "dft", "known_error": "On oxides and halides in our tests, it missed measured formation enthalpies by 0.07 eV per atom and volumes by 1% on average. Its competing phases and elements may have used any of our builds. Put on one zero, their energies agreed within 0.13 meV per atom in nine of ten, but about one magnetic run in fifty ended in another state."}, "notes": ["A learned potential took the relaxation's first steps, and DFT finished it. No distortion of lower symmetry was looked for, except any that an order of spins or orbitals brings, so the crystal may be unstable against one.", "The values with spin–orbit coupling rest on a further run, with no atom moved. All the others leave it out.", "The hull is built from a list of measured and predicted phases of these elements, in the same method. Most of those were relaxed by a learned potential and then loosely by DFT, which in a few left the potential's cell as it was.", "The formation energy leaves out zero-point energy, which matters with so much hydrogen.", "A label such as Sr1 counts that element's sites, in the structure's order.", "Our list of phases has no other structure of this formula, so none was compared.", "The gap in r²SCAN is typically 20 to 30% too narrow, by our tests.", "With spin–orbit coupling a gap in r²SCAN is usually too narrow, so it needn't be nearer the real one than the gap without."], "values": {"formation_energy_eV_per_atom": -2.181, "energy_above_hull_meV_per_atom": 15, "cohesive_energy_eV_per_atom": 4.24, "band_gap_eV": 3.84, "gap_is_direct": true, "least_direct_gap_eV": 3.84, "density_g_per_cm3": 3.74, "volume_Å3_per_atom": 20.64, "magnetic_order": "none", "formation_energy_with_spin_orbit_eV_per_atom": -2.177, "band_gap_with_spin_orbit_eV": 3.5, "least_direct_gap_with_spin_orbit_eV": 3.5, "dimensions_of_bonding": 3, "is_polar": true, "nearest_neighbours_Å": {"O–H": 0.97, "Sr–O": 2.51, "H–Cl": 2.85, "H–I": 3.07}, "neighbours": {"Sr1": "3 O at 2.51 Å, 3 Cl at 3.06 Å and 1 I at 3.46 Å", "Sr2": "3 O at 2.51 Å, 1 Cl at 3.07 Å and 3 I at 3.37 Å", "O1 and O2": "1 H at 0.97 Å and 3 Sr at 2.51 Å", "H1": "1 O at 0.97 Å, facing 3 Cl at 2.85 Å (O–H···Cl 121°)", "H2": "1 O at 0.97 Å, facing 3 I at 3.07 Å (O–H···I 128°)", "I": "3 H at 3.07 Å (bonded to other atoms) and 4 Sr (3 at 3.37 and 1 at 3.46 Å)", "Cl": "3 H at 2.85 Å (bonded to other atoms) and 4 Sr (3 at 3.06 and 1 at 3.07 Å)"}, "lowest_mixture_of_other_formulas": [{"formula": "Sr(OH)Cl", "space_group": "P6_3mc", "share_of_atoms": 0.5, "formation_energy_eV_per_atom": -2.352, "structure_is_from": "the Materials Project"}, {"formula": "Sr(OH)I", "space_group": "Pnma", "share_of_atoms": 0.5, "formation_energy_eV_per_atom": -2.04, "structure_is_from": "the Materials Project"}], "energy_above_that_mixture_meV_per_atom": 15}, "structure": {"cell": {"a": 4.219, "c": 10.709}, "sites": [["Sr", "1a", 0, 0, 0], ["Sr", "1b", "1/3", "2/3", 0.459], ["O", "1c", "2/3", "1/3", 0.4019], ["O", "1c", "2/3", "1/3", 0.9421], ["H", "1c", "2/3", "1/3", 0.3116], ["H", "1c", "2/3", "1/3", 0.8517], ["I", "1a", 0, 0, 0.6765], ["Cl", "1b", "1/3", "2/3", 0.1727]], "relaxed_in": "r²SCAN", "before_relaxation": {"source": "a calculated one from the Open Quantum Materials Database", "space_group": "P3m1", "cell": {"a": 4.202, "c": 10.67}, "sites": [["Sr", "1a", 0, 0, 0], ["Sr", "1b", "1/3", "2/3", 0.4635], ["O", "1c", "2/3", "1/3", 0.4054], ["O", "1c", "2/3", "1/3", 0.938], ["H", "1c", "2/3", "1/3", 0.3138], ["H", "1c", "2/3", "1/3", 0.8461], ["I", "1a", 0, 0, 0.6799], ["Cl", "1b", "1/3", "2/3", 0.1745]]}}, "notes_on_the_results": {"notes": ["Through its 3 O, 1 I and 3 Cl, Sr1 shares edges with 6 Sr, and corners with 6 Sr. Through its 3 O, 3 I and 1 Cl, Sr2 shares edges with 6 Sr, and corners with 6 Sr.", "The formation energy is relative to fcc Sr (ferromagnetic in r²SCAN, unlike the real metal; the moments lower that metal by about 8 meV per Sr atom), O₂ molecules, H₂ molecules, solid I₂ and Cl₂ molecules.", "No moments survive from a start with parallel spins.", "The band gap is direct, at Γ. The valence bands are as high at A, to within 0.01 eV."]}, "run_times": {"relaxation_and_ground_state": ["The learned potential PET-MAD, first guess at the structure, which DFT may not use (8 atoms): 13 s on 4 vCPUs (AMD EPYC).", "r²SCAN single point, 3 runs (8 atoms): from 10 s (50 k-points) to 17 s (72 k-points, spin-polarised) on 4 vCPUs (Intel Xeon), summing to 42 s.", "r²SCAN relaxation (8 atoms, 72 k-points, 5 steps): 15 s on 4 vCPUs (Intel Xeon).", "r²SCAN single point with band energies, 2 runs (8 atoms, 72 k-points): 15 s (bands at 9 k-points) and 17 s (bands at 58 k-points) on 4 vCPUs (Intel Xeon).", "r²SCAN+SOC single point with band energies (8 atoms, 50 k-points, bands at 7 k-points): 14 s on 4 vCPUs (Intel Xeon).", "r²SCAN+SOC single point with band energies (8 atoms, 50 k-points, with a search for the band edges over many further k-points): 6 s on 16 vCPUs (Intel Xeon).", "Together these used 9.3 vCPU-minutes."]}}